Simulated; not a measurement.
{"series": "N, at the vacancy that O221 leaves in a stack of amorphous HfO₂ on amorphous Al₂O₃, and in stacks made from the same glass, by the share of Zr among Hf and Zr", "what_changes": "the share of Zr among Hf and Zr, and with it the glass's own bonds and built-in field, as it rearranged when its cations were replaced. So a change between members is partly an accident of this small cell, and needn't have the sign of the mean over a film", "about": "These values are gathered from the members' own records, and the series may have further members that aren't given here. A pair of members is compared in the methods that have both. The methods disagree on it if two put it in opposite orders, each by more than any stated margin, and it's otherwise too close to tell if one is within that margin. Signs are counted likewise. A percentage is null where the mean size is within the margin. Agreement between methods doesn't show that they're right.", "quantities": [{"quantity": "the binding energy against the free atoms or radicals, in eV, with the Fermi level at mid-gap in the material that each member names", "methods_and_checks": [{"for": ["0%: a vacancy of O, with amorphous HfO₂"], "about": "Plane-wave PAW DFT, with waves that fade out about a cutoff of 510 eV and end at 561, the one k-point (¼, ¼, ¼) and 0.01 eV of Gaussian smearing. The meta-GGA r²SCAN and the screened hybrid HSE06 each relaxed all the atoms, at a fixed lattice. The learned potential PET-MAD proposed the forms. Each defect is in its lowest held charge, and a group such as OH is whole unless a note says otherwise. A layer's band edges are calculated apart, in the same functional on a k-mesh, and lined up by the potential at its inner atoms. They are the bulk material's, and lack a thin layer's confinement, though a monolayer's are those of the lone sheet. A crystal's have r²SCAN's shift from spin–orbit coupling, which nothing else has, and a glass's lie in the tails of its bands. Against 10 measured activation energies of H₂'s reaction with dangling bonds and of the H's loss, with zero-point terms, HSE06 was 0.35 eV off on average (16% of their size). That missed our marks, but beat predicting no change between like cases. The others' mean misses were: HISS 0.36 eV (17%), r²SCAN 0.39 eV (18%). At the Si and Ge of a channel, its barriers counted from H₂ in the gas were on average 0.33 eV too low (21%), and its energies to free an H atom 0.48 eV too high (18%). Some of the measured barriers count from H₂ dissolved in the oxide, which could move that first error by 0.1 eV (6%) either way. Those are all in Si, SiGe, SiC or SiO₂, and no other material's, passivant's or step's energy was checked. r²SCAN's anharmonic X–H stretches were on average 2.6% from 12 measured ones, some of them on free surfaces. That failed our check, as it did no better between like cases than predicting no change. Against 10 measured levels of dangling bonds at Si and SiC under SiO₂, HSE06 was 0.58 eV off on average (28% of the gap). That failed our check, as it did no better between like cases than predicting no change. On Si its +1/0 levels were on average 0.31 eV too low (28%), and its 0/−1 levels 0.13 eV too high (12%). Against 46 measured levels of main-group defects in bulk crystals, placed in the middle of such stacks' channels, HSE06 gave a value for 43, and was 0.13 eV off on average (7% of the gap). That missed our marks, but beat predicting no change between like cases. Against 24 measured levels of transition metals placed likewise, HSE06 was 0.18 eV off on average (13% of the gap). That passed our check. Against 9 measured levels in insulators, which are less surely assigned, HSE06 gave a value for 7, and was 0.54 eV off on average (8% of the insulator's calculated gap), mostly too low. That missed our marks, but beat predicting no change between like cases. Against 36 measured valence offsets at insulators, HSE06 was 0.73 eV off on average (36% of their size), mostly too low. That missed our marks, but beat predicting no change between like cases. HSE06's isotropic hyperfine couplings were a median of 22% from 9 measured ones. That missed our marks, but beat predicting no change between like cases. For amorphous HfO₂ on amorphous Al₂O₃, the HSE06 barrier for electrons from amorphous HfO₂ into amorphous Al₂O₃, as a mean over its interfaces, is 0.35 eV (126%) under the difference of their measured barriers on Si, and has the opposite sign, so which side's band edge is the higher is probably wrong here."}, {"for": ["100%: a vacancy of O, with amorphous ZrO₂"], "about": "Plane-wave PAW DFT, with waves that fade out about a cutoff of 510 eV and end at 561, the one k-point (¼, ¼, ¼) and 0.01 eV of Gaussian smearing. The meta-GGA r²SCAN and the screened hybrid HSE06 each relaxed all the atoms, at a fixed lattice. The learned potential PET-MAD proposed the forms. Each defect is in its lowest held charge, and a group such as OH is whole unless a note says otherwise. A layer's band edges are calculated apart, in the same functional on a k-mesh, and lined up by the potential at its inner atoms. They are the bulk material's, and lack a thin layer's confinement, though a monolayer's are those of the lone sheet. A crystal's have r²SCAN's shift from spin–orbit coupling, which nothing else has, and a glass's lie in the tails of its bands. Against 10 measured activation energies of H₂'s reaction with dangling bonds and of the H's loss, with zero-point terms, HSE06 was 0.35 eV off on average (16% of their size). That missed our marks, but beat predicting no change between like cases. The others' mean misses were: HISS 0.36 eV (17%), r²SCAN 0.39 eV (18%). At the Si and Ge of a channel, its barriers counted from H₂ in the gas were on average 0.33 eV too low (21%), and its energies to free an H atom 0.48 eV too high (18%). Some of the measured barriers count from H₂ dissolved in the oxide, which could move that first error by 0.1 eV (6%) either way. Those are all in Si, SiGe, SiC or SiO₂, and no other material's, passivant's or step's energy was checked. r²SCAN's anharmonic X–H stretches were on average 2.6% from 12 measured ones, some of them on free surfaces. That failed our check, as it did no better between like cases than predicting no change. Against 10 measured levels of dangling bonds at Si and SiC under SiO₂, HSE06 was 0.58 eV off on average (28% of the gap). That failed our check, as it did no better between like cases than predicting no change. On Si its +1/0 levels were on average 0.31 eV too low (28%), and its 0/−1 levels 0.13 eV too high (12%). Against 46 measured levels of main-group defects in bulk crystals, placed in the middle of such stacks' channels, HSE06 gave a value for 43, and was 0.13 eV off on average (7% of the gap). That missed our marks, but beat predicting no change between like cases. Against 24 measured levels of transition metals placed likewise, HSE06 was 0.18 eV off on average (13% of the gap). That passed our check. Against 9 measured levels in insulators, which are less surely assigned, HSE06 gave a value for 7, and was 0.54 eV off on average (8% of the insulator's calculated gap), mostly too low. That missed our marks, but beat predicting no change between like cases. Against 36 measured valence offsets at insulators, HSE06 was 0.73 eV off on average (36% of their size), mostly too low. That missed our marks, but beat predicting no change between like cases. HSE06's isotropic hyperfine couplings were a median of 22% from 9 measured ones. That missed our marks, but beat predicting no change between like cases."}], "members": [{"member": "0%: a vacancy of O, with amorphous HfO₂", "note": "At mid-gap HSE06 has the charge +2 when bare, and −1 with the passivant. In HSE06's charge +5 the passivant has left the vacancy's neighbours, and bonds only to O50 and O116. The vacancy has itself moved or spread, so that charge's energies and levels include a rearrangement, which the bare defect's may lack. Bare: In HSE06's charge +2 every held start rebonded, so that the defect left the site at which it was made, or spread into the glass. A level to a charge that stayed includes that rearrangement, which needn't be undone when the carrier returns. Bare: In r²SCAN charge +1 lies 1.33 eV lower, by its relaxation alone, once the defect has moved to a site nearby, which isn't counted here. With the passivant: In HSE06's charge +4 every held start rebonded, so that the defect left the site at which it was made, or spread into the glass. A level to a charge that stayed includes that rearrangement, which needn't be undone when the carrier returns. With the passivant: In HSE06 these atoms have left their sites in the clean stack, by up to 3.3 Å: in charge +5, +3 and +2, Hf2 and O50; in charge −1, Al131. The energies and levels of such a charge include that rearrangement. With the passivant: In HSE06's charge −1 the stack has rebonded well beyond the defect, and an atom over 5 Å away has moved by over 1 Å. Its energy and levels include that rearrangement. ", "HSE06": 2.9, "HISS": 2.1, "r²SCAN": 3.75}, {"member": "100%: a vacancy of O, with amorphous ZrO₂", "note": "At mid-gap HSE06 has the charge +2 when bare, and −1 with the passivant. In HSE06's charge +4 and +2 the passivated vacancy has moved or spread, by the test that the bare one has. Such a charge's energies and levels include that rearrangement. Bare: In HSE06's charge +2 and +1 every held start rebonded, so that the defect left the site at which it was made, or spread into the glass. A level to a charge that stayed includes that rearrangement, which needn't be undone when the carrier returns. Bare: In r²SCAN charge 0 lies 0.98 eV lower, by its relaxation alone, once the defect has moved to a site nearby, which isn't counted here. Bare: In charge −2 the atoms ended in different forms in HSE06 and r²SCAN, so part of their difference is one of structure. With the passivant: In HSE06's charge +5 every held start rebonded, so that the defect left the site at which it was made, or spread into the glass. A level to a charge that stayed includes that rearrangement, which needn't be undone when the carrier returns. With the passivant: In HSE06 these atoms have left their sites in the clean stack, by up to 3.7 Å: in charge +4, N251, O50, O74 and O245; in charge +3, O74; in charge +2, N251 and O50. The energies and levels of such a charge include that rearrangement. With the passivant: In charge +5 and +4 the atoms ended in different forms in HSE06 and r²SCAN, so part of their difference is one of structure. With the passivant: In HSE06's charge +4 and −1 the stack has rebonded well beyond the defect, and an atom over 5 Å away has moved by over 1 Å. Its energy and levels include that rearrangement. With the passivant: In HSE06 the far atoms' potential fits the model of charge +5 and +4 poorly, so its correction is less sure.", "HSE06": 2.0, "HISS": 1.56, "r²SCAN": 2.82}], "agreement": {"margin": 0.05, "all methods": {"on_each_member's_sign": {"agree": 2, "disagree": 0}, "on_each_pair's_order": {"agree": 1, "disagree": 0}}, "HISS against HSE06": {"on_each_member's_sign": {"agree": 2, "disagree": 0}, "on_each_pair's_order": {"agree": 1, "disagree": 0}, "mean_difference": -0.62, "mean_absolute_difference_as_percent_of_the_mean_size": 25.3, "mean_absolute_difference_in_changes_between_members_as_percent_of_their_mean_size": 40.0}, "r²SCAN against HSE06": {"on_each_member's_sign": {"agree": 2, "disagree": 0}, "on_each_pair's_order": {"agree": 1, "disagree": 0}, "mean_difference": 0.835, "mean_absolute_difference_as_percent_of_the_mean_size": 34.1, "mean_absolute_difference_in_changes_between_members_as_percent_of_their_mean_size": 3.3}}}, {"quantity": "the energy that passivation takes up, in eV, with atoms exchanged with their elements and the Fermi level at mid-gap in the material that each member names", "methods_and_checks": [{"for": ["0%: a vacancy of O, with amorphous HfO₂"], "about": "Plane-wave PAW DFT, with waves that fade out about a cutoff of 510 eV and end at 561, the one k-point (¼, ¼, ¼) and 0.01 eV of Gaussian smearing. The meta-GGA r²SCAN and the screened hybrid HSE06 each relaxed all the atoms, at a fixed lattice. The learned potential PET-MAD proposed the forms. Each defect is in its lowest held charge, and a group such as OH is whole unless a note says otherwise. A layer's band edges are calculated apart, in the same functional on a k-mesh, and lined up by the potential at its inner atoms. They are the bulk material's, and lack a thin layer's confinement, though a monolayer's are those of the lone sheet. A crystal's have r²SCAN's shift from spin–orbit coupling, which nothing else has, and a glass's lie in the tails of its bands. Against 10 measured activation energies of H₂'s reaction with dangling bonds and of the H's loss, with zero-point terms, HSE06 was 0.35 eV off on average (16% of their size). That missed our marks, but beat predicting no change between like cases. The others' mean misses were: HISS 0.36 eV (17%), r²SCAN 0.39 eV (18%). At the Si and Ge of a channel, its barriers counted from H₂ in the gas were on average 0.33 eV too low (21%), and its energies to free an H atom 0.48 eV too high (18%). Some of the measured barriers count from H₂ dissolved in the oxide, which could move that first error by 0.1 eV (6%) either way. Those are all in Si, SiGe, SiC or SiO₂, and no other material's, passivant's or step's energy was checked. r²SCAN's anharmonic X–H stretches were on average 2.6% from 12 measured ones, some of them on free surfaces. That failed our check, as it did no better between like cases than predicting no change. Against 10 measured levels of dangling bonds at Si and SiC under SiO₂, HSE06 was 0.58 eV off on average (28% of the gap). That failed our check, as it did no better between like cases than predicting no change. On Si its +1/0 levels were on average 0.31 eV too low (28%), and its 0/−1 levels 0.13 eV too high (12%). Against 46 measured levels of main-group defects in bulk crystals, placed in the middle of such stacks' channels, HSE06 gave a value for 43, and was 0.13 eV off on average (7% of the gap). That missed our marks, but beat predicting no change between like cases. Against 24 measured levels of transition metals placed likewise, HSE06 was 0.18 eV off on average (13% of the gap). That passed our check. Against 9 measured levels in insulators, which are less surely assigned, HSE06 gave a value for 7, and was 0.54 eV off on average (8% of the insulator's calculated gap), mostly too low. That missed our marks, but beat predicting no change between like cases. Against 36 measured valence offsets at insulators, HSE06 was 0.73 eV off on average (36% of their size), mostly too low. That missed our marks, but beat predicting no change between like cases. HSE06's isotropic hyperfine couplings were a median of 22% from 9 measured ones. That missed our marks, but beat predicting no change between like cases. For amorphous HfO₂ on amorphous Al₂O₃, the HSE06 barrier for electrons from amorphous HfO₂ into amorphous Al₂O₃, as a mean over its interfaces, is 0.35 eV (126%) under the difference of their measured barriers on Si, and has the opposite sign, so which side's band edge is the higher is probably wrong here."}, {"for": ["100%: a vacancy of O, with amorphous ZrO₂"], "about": "Plane-wave PAW DFT, with waves that fade out about a cutoff of 510 eV and end at 561, the one k-point (¼, ¼, ¼) and 0.01 eV of Gaussian smearing. The meta-GGA r²SCAN and the screened hybrid HSE06 each relaxed all the atoms, at a fixed lattice. The learned potential PET-MAD proposed the forms. Each defect is in its lowest held charge, and a group such as OH is whole unless a note says otherwise. A layer's band edges are calculated apart, in the same functional on a k-mesh, and lined up by the potential at its inner atoms. They are the bulk material's, and lack a thin layer's confinement, though a monolayer's are those of the lone sheet. A crystal's have r²SCAN's shift from spin–orbit coupling, which nothing else has, and a glass's lie in the tails of its bands. Against 10 measured activation energies of H₂'s reaction with dangling bonds and of the H's loss, with zero-point terms, HSE06 was 0.35 eV off on average (16% of their size). That missed our marks, but beat predicting no change between like cases. The others' mean misses were: HISS 0.36 eV (17%), r²SCAN 0.39 eV (18%). At the Si and Ge of a channel, its barriers counted from H₂ in the gas were on average 0.33 eV too low (21%), and its energies to free an H atom 0.48 eV too high (18%). Some of the measured barriers count from H₂ dissolved in the oxide, which could move that first error by 0.1 eV (6%) either way. Those are all in Si, SiGe, SiC or SiO₂, and no other material's, passivant's or step's energy was checked. r²SCAN's anharmonic X–H stretches were on average 2.6% from 12 measured ones, some of them on free surfaces. That failed our check, as it did no better between like cases than predicting no change. Against 10 measured levels of dangling bonds at Si and SiC under SiO₂, HSE06 was 0.58 eV off on average (28% of the gap). That failed our check, as it did no better between like cases than predicting no change. On Si its +1/0 levels were on average 0.31 eV too low (28%), and its 0/−1 levels 0.13 eV too high (12%). Against 46 measured levels of main-group defects in bulk crystals, placed in the middle of such stacks' channels, HSE06 gave a value for 43, and was 0.13 eV off on average (7% of the gap). That missed our marks, but beat predicting no change between like cases. Against 24 measured levels of transition metals placed likewise, HSE06 was 0.18 eV off on average (13% of the gap). That passed our check. Against 9 measured levels in insulators, which are less surely assigned, HSE06 gave a value for 7, and was 0.54 eV off on average (8% of the insulator's calculated gap), mostly too low. That missed our marks, but beat predicting no change between like cases. Against 36 measured valence offsets at insulators, HSE06 was 0.73 eV off on average (36% of their size), mostly too low. That missed our marks, but beat predicting no change between like cases. HSE06's isotropic hyperfine couplings were a median of 22% from 9 measured ones. That missed our marks, but beat predicting no change between like cases."}], "members": [{"member": "0%: a vacancy of O, with amorphous HfO₂", "note": "At mid-gap HSE06 has the charge +2 when bare, and −1 with the passivant. In HSE06's charge +5 the passivant has left the vacancy's neighbours, and bonds only to O50 and O116. The vacancy has itself moved or spread, so that charge's energies and levels include a rearrangement, which the bare defect's may lack. Bare: In HSE06's charge +2 every held start rebonded, so that the defect left the site at which it was made, or spread into the glass. A level to a charge that stayed includes that rearrangement, which needn't be undone when the carrier returns. Bare: In r²SCAN charge +1 lies 1.33 eV lower, by its relaxation alone, once the defect has moved to a site nearby, which isn't counted here. With the passivant: In HSE06's charge +4 every held start rebonded, so that the defect left the site at which it was made, or spread into the glass. A level to a charge that stayed includes that rearrangement, which needn't be undone when the carrier returns. With the passivant: In HSE06 these atoms have left their sites in the clean stack, by up to 3.3 Å: in charge +5, +3 and +2, Hf2 and O50; in charge −1, Al131. The energies and levels of such a charge include that rearrangement. With the passivant: In HSE06's charge −1 the stack has rebonded well beyond the defect, and an atom over 5 Å away has moved by over 1 Å. Its energy and levels include that rearrangement. ", "HISS": 2.59}, {"member": "100%: a vacancy of O, with amorphous ZrO₂", "note": "At mid-gap HSE06 has the charge +2 when bare, and −1 with the passivant. In HSE06's charge +4 and +2 the passivated vacancy has moved or spread, by the test that the bare one has. Such a charge's energies and levels include that rearrangement. Bare: In HSE06's charge +2 and +1 every held start rebonded, so that the defect left the site at which it was made, or spread into the glass. A level to a charge that stayed includes that rearrangement, which needn't be undone when the carrier returns. Bare: In r²SCAN charge 0 lies 0.98 eV lower, by its relaxation alone, once the defect has moved to a site nearby, which isn't counted here. Bare: In charge −2 the atoms ended in different forms in HSE06 and r²SCAN, so part of their difference is one of structure. With the passivant: In HSE06's charge +5 every held start rebonded, so that the defect left the site at which it was made, or spread into the glass. A level to a charge that stayed includes that rearrangement, which needn't be undone when the carrier returns. With the passivant: In HSE06 these atoms have left their sites in the clean stack, by up to 3.7 Å: in charge +4, N251, O50, O74 and O245; in charge +3, O74; in charge +2, N251 and O50. The energies and levels of such a charge include that rearrangement. With the passivant: In charge +5 and +4 the atoms ended in different forms in HSE06 and r²SCAN, so part of their difference is one of structure. With the passivant: In HSE06's charge +4 and −1 the stack has rebonded well beyond the defect, and an atom over 5 Å away has moved by over 1 Å. Its energy and levels include that rearrangement. With the passivant: In HSE06 the far atoms' potential fits the model of charge +5 and +4 poorly, so its correction is less sure.", "HSE06": 2.91, "HISS": 3.13, "r²SCAN": 1.97}]}, {"quantity": "the level +5/+4 with the passivant, in eV over the valence edge of the material that each member names", "methods_and_checks": [{"for": ["0%: a vacancy of O, with amorphous HfO₂"], "about": "Plane-wave PAW DFT, with waves that fade out about a cutoff of 510 eV and end at 561, the one k-point (¼, ¼, ¼) and 0.01 eV of Gaussian smearing. The meta-GGA r²SCAN and the screened hybrid HSE06 each relaxed all the atoms, at a fixed lattice. The learned potential PET-MAD proposed the forms. Each defect is in its lowest held charge, and a group such as OH is whole unless a note says otherwise. A layer's band edges are calculated apart, in the same functional on a k-mesh, and lined up by the potential at its inner atoms. They are the bulk material's, and lack a thin layer's confinement, though a monolayer's are those of the lone sheet. A crystal's have r²SCAN's shift from spin–orbit coupling, which nothing else has, and a glass's lie in the tails of its bands. Against 10 measured activation energies of H₂'s reaction with dangling bonds and of the H's loss, with zero-point terms, HSE06 was 0.35 eV off on average (16% of their size). That missed our marks, but beat predicting no change between like cases. The others' mean misses were: HISS 0.36 eV (17%), r²SCAN 0.39 eV (18%). At the Si and Ge of a channel, its barriers counted from H₂ in the gas were on average 0.33 eV too low (21%), and its energies to free an H atom 0.48 eV too high (18%). Some of the measured barriers count from H₂ dissolved in the oxide, which could move that first error by 0.1 eV (6%) either way. Those are all in Si, SiGe, SiC or SiO₂, and no other material's, passivant's or step's energy was checked. r²SCAN's anharmonic X–H stretches were on average 2.6% from 12 measured ones, some of them on free surfaces. That failed our check, as it did no better between like cases than predicting no change. Against 10 measured levels of dangling bonds at Si and SiC under SiO₂, HSE06 was 0.58 eV off on average (28% of the gap). That failed our check, as it did no better between like cases than predicting no change. On Si its +1/0 levels were on average 0.31 eV too low (28%), and its 0/−1 levels 0.13 eV too high (12%). Against 46 measured levels of main-group defects in bulk crystals, placed in the middle of such stacks' channels, HSE06 gave a value for 43, and was 0.13 eV off on average (7% of the gap). That missed our marks, but beat predicting no change between like cases. Against 24 measured levels of transition metals placed likewise, HSE06 was 0.18 eV off on average (13% of the gap). That passed our check. Against 9 measured levels in insulators, which are less surely assigned, HSE06 gave a value for 7, and was 0.54 eV off on average (8% of the insulator's calculated gap), mostly too low. That missed our marks, but beat predicting no change between like cases. Against 36 measured valence offsets at insulators, HSE06 was 0.73 eV off on average (36% of their size), mostly too low. That missed our marks, but beat predicting no change between like cases. HSE06's isotropic hyperfine couplings were a median of 22% from 9 measured ones. That missed our marks, but beat predicting no change between like cases. For amorphous HfO₂ on amorphous Al₂O₃, the HSE06 barrier for electrons from amorphous HfO₂ into amorphous Al₂O₃, as a mean over its interfaces, is 0.35 eV (126%) under the difference of their measured barriers on Si, and has the opposite sign, so which side's band edge is the higher is probably wrong here."}, {"for": ["100%: a vacancy of O, with amorphous ZrO₂"], "about": "Plane-wave PAW DFT, with waves that fade out about a cutoff of 510 eV and end at 561, the one k-point (¼, ¼, ¼) and 0.01 eV of Gaussian smearing. The meta-GGA r²SCAN and the screened hybrid HSE06 each relaxed all the atoms, at a fixed lattice. The learned potential PET-MAD proposed the forms. Each defect is in its lowest held charge, and a group such as OH is whole unless a note says otherwise. A layer's band edges are calculated apart, in the same functional on a k-mesh, and lined up by the potential at its inner atoms. They are the bulk material's, and lack a thin layer's confinement, though a monolayer's are those of the lone sheet. A crystal's have r²SCAN's shift from spin–orbit coupling, which nothing else has, and a glass's lie in the tails of its bands. Against 10 measured activation energies of H₂'s reaction with dangling bonds and of the H's loss, with zero-point terms, HSE06 was 0.35 eV off on average (16% of their size). That missed our marks, but beat predicting no change between like cases. The others' mean misses were: HISS 0.36 eV (17%), r²SCAN 0.39 eV (18%). At the Si and Ge of a channel, its barriers counted from H₂ in the gas were on average 0.33 eV too low (21%), and its energies to free an H atom 0.48 eV too high (18%). Some of the measured barriers count from H₂ dissolved in the oxide, which could move that first error by 0.1 eV (6%) either way. Those are all in Si, SiGe, SiC or SiO₂, and no other material's, passivant's or step's energy was checked. r²SCAN's anharmonic X–H stretches were on average 2.6% from 12 measured ones, some of them on free surfaces. That failed our check, as it did no better between like cases than predicting no change. Against 10 measured levels of dangling bonds at Si and SiC under SiO₂, HSE06 was 0.58 eV off on average (28% of the gap). That failed our check, as it did no better between like cases than predicting no change. On Si its +1/0 levels were on average 0.31 eV too low (28%), and its 0/−1 levels 0.13 eV too high (12%). Against 46 measured levels of main-group defects in bulk crystals, placed in the middle of such stacks' channels, HSE06 gave a value for 43, and was 0.13 eV off on average (7% of the gap). That missed our marks, but beat predicting no change between like cases. Against 24 measured levels of transition metals placed likewise, HSE06 was 0.18 eV off on average (13% of the gap). That passed our check. Against 9 measured levels in insulators, which are less surely assigned, HSE06 gave a value for 7, and was 0.54 eV off on average (8% of the insulator's calculated gap), mostly too low. That missed our marks, but beat predicting no change between like cases. Against 36 measured valence offsets at insulators, HSE06 was 0.73 eV off on average (36% of their size), mostly too low. That missed our marks, but beat predicting no change between like cases. HSE06's isotropic hyperfine couplings were a median of 22% from 9 measured ones. That missed our marks, but beat predicting no change between like cases."}], "members": [{"member": "0%: a vacancy of O, with amorphous HfO₂", "note": "In HSE06's charge +5 the passivant has left the vacancy's neighbours, and bonds only to O50 and O116. The vacancy has itself moved or spread, so that charge's energies and levels include a rearrangement, which the bare defect's may lack. Bare: In HSE06's charge +2 every held start rebonded, so that the defect left the site at which it was made, or spread into the glass. A level to a charge that stayed includes that rearrangement, which needn't be undone when the carrier returns. Bare: In r²SCAN charge +1 lies 1.33 eV lower, by its relaxation alone, once the defect has moved to a site nearby, which isn't counted here. With the passivant: In HSE06's charge +4 every held start rebonded, so that the defect left the site at which it was made, or spread into the glass. A level to a charge that stayed includes that rearrangement, which needn't be undone when the carrier returns. With the passivant: In HSE06 these atoms have left their sites in the clean stack, by up to 3.3 Å: in charge +5, +3 and +2, Hf2 and O50; in charge −1, Al131. The energies and levels of such a charge include that rearrangement. With the passivant: In HSE06's charge −1 the stack has rebonded well beyond the defect, and an atom over 5 Å away has moved by over 1 Å. Its energy and levels include that rearrangement. ", "HSE06": 0.76, "HISS": 1.09, "TASK": 0.03, "r²SCAN": -0.01}, {"member": "100%: a vacancy of O, with amorphous ZrO₂", "note": "In HSE06 these two charges are never the lowest together. In HSE06's charge +4 and +2 the passivated vacancy has moved or spread, by the test that the bare one has. Such a charge's energies and levels include that rearrangement. Bare: In HSE06's charge +2 and +1 every held start rebonded, so that the defect left the site at which it was made, or spread into the glass. A level to a charge that stayed includes that rearrangement, which needn't be undone when the carrier returns. Bare: In r²SCAN charge 0 lies 0.98 eV lower, by its relaxation alone, once the defect has moved to a site nearby, which isn't counted here. Bare: In charge −2 the atoms ended in different forms in HSE06 and r²SCAN, so part of their difference is one of structure. With the passivant: In HSE06's charge +5 every held start rebonded, so that the defect left the site at which it was made, or spread into the glass. A level to a charge that stayed includes that rearrangement, which needn't be undone when the carrier returns. With the passivant: In HSE06 these atoms have left their sites in the clean stack, by up to 3.7 Å: in charge +4, N251, O50, O74 and O245; in charge +3, O74; in charge +2, N251 and O50. The energies and levels of such a charge include that rearrangement. With the passivant: In charge +5 and +4 the atoms ended in different forms in HSE06 and r²SCAN, so part of their difference is one of structure. With the passivant: In HSE06's charge +4 and −1 the stack has rebonded well beyond the defect, and an atom over 5 Å away has moved by over 1 Å. Its energy and levels include that rearrangement. With the passivant: In HSE06 the far atoms' potential fits the model of charge +5 and +4 poorly, so its correction is less sure.", "HSE06": 2.1, "HISS": 2.61, "TASK": 1.25, "r²SCAN": 0.9}], "agreement": {"margin": 0.05, "HISS against HSE06": {"on_each_member's_sign": {"agree": 2, "disagree": 0}, "on_each_pair's_order": {"agree": 1, "disagree": 0}, "mean_difference": 0.42, "mean_absolute_difference_as_percent_of_the_mean_size": 29.4, "mean_absolute_difference_in_changes_between_members_as_percent_of_their_mean_size": 13.4}, "TASK against HSE06": {"on_each_member's_sign": {"agree": 1, "disagree": 0, "too_close_to_tell": 1}, "on_each_pair's_order": {"agree": 1, "disagree": 0}, "mean_difference": -0.79, "mean_absolute_difference_as_percent_of_the_mean_size": 55.2, "mean_absolute_difference_in_changes_between_members_as_percent_of_their_mean_size": 9.0}, "r²SCAN against HSE06": {"on_each_member's_sign": {"agree": 1, "disagree": 0, "too_close_to_tell": 1}, "on_each_pair's_order": {"agree": 1, "disagree": 0}, "mean_difference": -0.985, "mean_absolute_difference_as_percent_of_the_mean_size": 68.9, "mean_absolute_difference_in_changes_between_members_as_percent_of_their_mean_size": 32.1}}}, {"quantity": "the level +4/+3 with the passivant, in eV over the valence edge of the material that each member names", "methods_and_checks": [{"for": ["0%: a vacancy of O, with amorphous HfO₂"], "about": "Plane-wave PAW DFT, with waves that fade out about a cutoff of 510 eV and end at 561, the one k-point (¼, ¼, ¼) and 0.01 eV of Gaussian smearing. The meta-GGA r²SCAN and the screened hybrid HSE06 each relaxed all the atoms, at a fixed lattice. The learned potential PET-MAD proposed the forms. Each defect is in its lowest held charge, and a group such as OH is whole unless a note says otherwise. A layer's band edges are calculated apart, in the same functional on a k-mesh, and lined up by the potential at its inner atoms. They are the bulk material's, and lack a thin layer's confinement, though a monolayer's are those of the lone sheet. A crystal's have r²SCAN's shift from spin–orbit coupling, which nothing else has, and a glass's lie in the tails of its bands. Against 10 measured activation energies of H₂'s reaction with dangling bonds and of the H's loss, with zero-point terms, HSE06 was 0.35 eV off on average (16% of their size). That missed our marks, but beat predicting no change between like cases. The others' mean misses were: HISS 0.36 eV (17%), r²SCAN 0.39 eV (18%). At the Si and Ge of a channel, its barriers counted from H₂ in the gas were on average 0.33 eV too low (21%), and its energies to free an H atom 0.48 eV too high (18%). Some of the measured barriers count from H₂ dissolved in the oxide, which could move that first error by 0.1 eV (6%) either way. Those are all in Si, SiGe, SiC or SiO₂, and no other material's, passivant's or step's energy was checked. r²SCAN's anharmonic X–H stretches were on average 2.6% from 12 measured ones, some of them on free surfaces. That failed our check, as it did no better between like cases than predicting no change. Against 10 measured levels of dangling bonds at Si and SiC under SiO₂, HSE06 was 0.58 eV off on average (28% of the gap). That failed our check, as it did no better between like cases than predicting no change. On Si its +1/0 levels were on average 0.31 eV too low (28%), and its 0/−1 levels 0.13 eV too high (12%). Against 46 measured levels of main-group defects in bulk crystals, placed in the middle of such stacks' channels, HSE06 gave a value for 43, and was 0.13 eV off on average (7% of the gap). That missed our marks, but beat predicting no change between like cases. Against 24 measured levels of transition metals placed likewise, HSE06 was 0.18 eV off on average (13% of the gap). That passed our check. Against 9 measured levels in insulators, which are less surely assigned, HSE06 gave a value for 7, and was 0.54 eV off on average (8% of the insulator's calculated gap), mostly too low. That missed our marks, but beat predicting no change between like cases. Against 36 measured valence offsets at insulators, HSE06 was 0.73 eV off on average (36% of their size), mostly too low. That missed our marks, but beat predicting no change between like cases. HSE06's isotropic hyperfine couplings were a median of 22% from 9 measured ones. That missed our marks, but beat predicting no change between like cases. For amorphous HfO₂ on amorphous Al₂O₃, the HSE06 barrier for electrons from amorphous HfO₂ into amorphous Al₂O₃, as a mean over its interfaces, is 0.35 eV (126%) under the difference of their measured barriers on Si, and has the opposite sign, so which side's band edge is the higher is probably wrong here."}, {"for": ["100%: a vacancy of O, with amorphous ZrO₂"], "about": "Plane-wave PAW DFT, with waves that fade out about a cutoff of 510 eV and end at 561, the one k-point (¼, ¼, ¼) and 0.01 eV of Gaussian smearing. The meta-GGA r²SCAN and the screened hybrid HSE06 each relaxed all the atoms, at a fixed lattice. The learned potential PET-MAD proposed the forms. Each defect is in its lowest held charge, and a group such as OH is whole unless a note says otherwise. A layer's band edges are calculated apart, in the same functional on a k-mesh, and lined up by the potential at its inner atoms. They are the bulk material's, and lack a thin layer's confinement, though a monolayer's are those of the lone sheet. A crystal's have r²SCAN's shift from spin–orbit coupling, which nothing else has, and a glass's lie in the tails of its bands. Against 10 measured activation energies of H₂'s reaction with dangling bonds and of the H's loss, with zero-point terms, HSE06 was 0.35 eV off on average (16% of their size). That missed our marks, but beat predicting no change between like cases. The others' mean misses were: HISS 0.36 eV (17%), r²SCAN 0.39 eV (18%). At the Si and Ge of a channel, its barriers counted from H₂ in the gas were on average 0.33 eV too low (21%), and its energies to free an H atom 0.48 eV too high (18%). Some of the measured barriers count from H₂ dissolved in the oxide, which could move that first error by 0.1 eV (6%) either way. Those are all in Si, SiGe, SiC or SiO₂, and no other material's, passivant's or step's energy was checked. r²SCAN's anharmonic X–H stretches were on average 2.6% from 12 measured ones, some of them on free surfaces. That failed our check, as it did no better between like cases than predicting no change. Against 10 measured levels of dangling bonds at Si and SiC under SiO₂, HSE06 was 0.58 eV off on average (28% of the gap). That failed our check, as it did no better between like cases than predicting no change. On Si its +1/0 levels were on average 0.31 eV too low (28%), and its 0/−1 levels 0.13 eV too high (12%). Against 46 measured levels of main-group defects in bulk crystals, placed in the middle of such stacks' channels, HSE06 gave a value for 43, and was 0.13 eV off on average (7% of the gap). That missed our marks, but beat predicting no change between like cases. Against 24 measured levels of transition metals placed likewise, HSE06 was 0.18 eV off on average (13% of the gap). That passed our check. Against 9 measured levels in insulators, which are less surely assigned, HSE06 gave a value for 7, and was 0.54 eV off on average (8% of the insulator's calculated gap), mostly too low. That missed our marks, but beat predicting no change between like cases. Against 36 measured valence offsets at insulators, HSE06 was 0.73 eV off on average (36% of their size), mostly too low. That missed our marks, but beat predicting no change between like cases. HSE06's isotropic hyperfine couplings were a median of 22% from 9 measured ones. That missed our marks, but beat predicting no change between like cases."}], "members": [{"member": "0%: a vacancy of O, with amorphous HfO₂", "note": "In HSE06 these two charges are never the lowest together. In HSE06's charge +5 the passivant has left the vacancy's neighbours, and bonds only to O50 and O116. The vacancy has itself moved or spread, so that charge's energies and levels include a rearrangement, which the bare defect's may lack. Bare: In HSE06's charge +2 every held start rebonded, so that the defect left the site at which it was made, or spread into the glass. A level to a charge that stayed includes that rearrangement, which needn't be undone when the carrier returns. Bare: In r²SCAN charge +1 lies 1.33 eV lower, by its relaxation alone, once the defect has moved to a site nearby, which isn't counted here. With the passivant: In HSE06's charge +4 every held start rebonded, so that the defect left the site at which it was made, or spread into the glass. A level to a charge that stayed includes that rearrangement, which needn't be undone when the carrier returns. With the passivant: In HSE06 these atoms have left their sites in the clean stack, by up to 3.3 Å: in charge +5, +3 and +2, Hf2 and O50; in charge −1, Al131. The energies and levels of such a charge include that rearrangement. With the passivant: In HSE06's charge −1 the stack has rebonded well beyond the defect, and an atom over 5 Å away has moved by over 1 Å. Its energy and levels include that rearrangement. ", "HSE06": 1.72, "HISS": 2.36, "TASK": 0.65, "r²SCAN": 0.7}, {"member": "100%: a vacancy of O, with amorphous ZrO₂", "note": "In HSE06 these two charges are never the lowest together. In HSE06's charge +4 and +2 the passivated vacancy has moved or spread, by the test that the bare one has. Such a charge's energies and levels include that rearrangement. Bare: In HSE06's charge +2 and +1 every held start rebonded, so that the defect left the site at which it was made, or spread into the glass. A level to a charge that stayed includes that rearrangement, which needn't be undone when the carrier returns. Bare: In r²SCAN charge 0 lies 0.98 eV lower, by its relaxation alone, once the defect has moved to a site nearby, which isn't counted here. Bare: In charge −2 the atoms ended in different forms in HSE06 and r²SCAN, so part of their difference is one of structure. With the passivant: In HSE06's charge +5 every held start rebonded, so that the defect left the site at which it was made, or spread into the glass. A level to a charge that stayed includes that rearrangement, which needn't be undone when the carrier returns. With the passivant: In HSE06 these atoms have left their sites in the clean stack, by up to 3.7 Å: in charge +4, N251, O50, O74 and O245; in charge +3, O74; in charge +2, N251 and O50. The energies and levels of such a charge include that rearrangement. With the passivant: In charge +5 and +4 the atoms ended in different forms in HSE06 and r²SCAN, so part of their difference is one of structure. With the passivant: In HSE06's charge +4 and −1 the stack has rebonded well beyond the defect, and an atom over 5 Å away has moved by over 1 Å. Its energy and levels include that rearrangement. With the passivant: In HSE06 the far atoms' potential fits the model of charge +5 and +4 poorly, so its correction is less sure.", "HSE06": 2.11, "HISS": 2.65, "TASK": 1.42, "r²SCAN": 0.95}], "agreement": {"margin": 0.05, "HISS against HSE06": {"on_each_member's_sign": {"agree": 2, "disagree": 0}, "on_each_pair's_order": {"agree": 1, "disagree": 0}, "mean_difference": 0.59, "mean_absolute_difference_as_percent_of_the_mean_size": 30.8, "mean_absolute_difference_in_changes_between_members_as_percent_of_their_mean_size": 25.6}, "TASK against HSE06": {"on_each_member's_sign": {"agree": 2, "disagree": 0}, "on_each_pair's_order": {"agree": 1, "disagree": 0}, "mean_difference": -0.88, "mean_absolute_difference_as_percent_of_the_mean_size": 46.0, "mean_absolute_difference_in_changes_between_members_as_percent_of_their_mean_size": 97.4}, "r²SCAN against HSE06": {"on_each_member's_sign": {"agree": 2, "disagree": 0}, "on_each_pair's_order": {"agree": 1, "disagree": 0}, "mean_difference": -1.09, "mean_absolute_difference_as_percent_of_the_mean_size": 56.9, "mean_absolute_difference_in_changes_between_members_as_percent_of_their_mean_size": 35.9}}}, {"quantity": "the level +3/+2 with the passivant, in eV over the valence edge of the material that each member names", "methods_and_checks": [{"for": ["0%: a vacancy of O, with amorphous HfO₂"], "about": "Plane-wave PAW DFT, with waves that fade out about a cutoff of 510 eV and end at 561, the one k-point (¼, ¼, ¼) and 0.01 eV of Gaussian smearing. The meta-GGA r²SCAN and the screened hybrid HSE06 each relaxed all the atoms, at a fixed lattice. The learned potential PET-MAD proposed the forms. Each defect is in its lowest held charge, and a group such as OH is whole unless a note says otherwise. A layer's band edges are calculated apart, in the same functional on a k-mesh, and lined up by the potential at its inner atoms. They are the bulk material's, and lack a thin layer's confinement, though a monolayer's are those of the lone sheet. A crystal's have r²SCAN's shift from spin–orbit coupling, which nothing else has, and a glass's lie in the tails of its bands. Against 10 measured activation energies of H₂'s reaction with dangling bonds and of the H's loss, with zero-point terms, HSE06 was 0.35 eV off on average (16% of their size). That missed our marks, but beat predicting no change between like cases. The others' mean misses were: HISS 0.36 eV (17%), r²SCAN 0.39 eV (18%). At the Si and Ge of a channel, its barriers counted from H₂ in the gas were on average 0.33 eV too low (21%), and its energies to free an H atom 0.48 eV too high (18%). Some of the measured barriers count from H₂ dissolved in the oxide, which could move that first error by 0.1 eV (6%) either way. Those are all in Si, SiGe, SiC or SiO₂, and no other material's, passivant's or step's energy was checked. r²SCAN's anharmonic X–H stretches were on average 2.6% from 12 measured ones, some of them on free surfaces. That failed our check, as it did no better between like cases than predicting no change. Against 10 measured levels of dangling bonds at Si and SiC under SiO₂, HSE06 was 0.58 eV off on average (28% of the gap). That failed our check, as it did no better between like cases than predicting no change. On Si its +1/0 levels were on average 0.31 eV too low (28%), and its 0/−1 levels 0.13 eV too high (12%). Against 46 measured levels of main-group defects in bulk crystals, placed in the middle of such stacks' channels, HSE06 gave a value for 43, and was 0.13 eV off on average (7% of the gap). That missed our marks, but beat predicting no change between like cases. Against 24 measured levels of transition metals placed likewise, HSE06 was 0.18 eV off on average (13% of the gap). That passed our check. Against 9 measured levels in insulators, which are less surely assigned, HSE06 gave a value for 7, and was 0.54 eV off on average (8% of the insulator's calculated gap), mostly too low. That missed our marks, but beat predicting no change between like cases. Against 36 measured valence offsets at insulators, HSE06 was 0.73 eV off on average (36% of their size), mostly too low. That missed our marks, but beat predicting no change between like cases. HSE06's isotropic hyperfine couplings were a median of 22% from 9 measured ones. That missed our marks, but beat predicting no change between like cases. For amorphous HfO₂ on amorphous Al₂O₃, the HSE06 barrier for electrons from amorphous HfO₂ into amorphous Al₂O₃, as a mean over its interfaces, is 0.35 eV (126%) under the difference of their measured barriers on Si, and has the opposite sign, so which side's band edge is the higher is probably wrong here."}, {"for": ["100%: a vacancy of O, with amorphous ZrO₂"], "about": "Plane-wave PAW DFT, with waves that fade out about a cutoff of 510 eV and end at 561, the one k-point (¼, ¼, ¼) and 0.01 eV of Gaussian smearing. The meta-GGA r²SCAN and the screened hybrid HSE06 each relaxed all the atoms, at a fixed lattice. The learned potential PET-MAD proposed the forms. Each defect is in its lowest held charge, and a group such as OH is whole unless a note says otherwise. A layer's band edges are calculated apart, in the same functional on a k-mesh, and lined up by the potential at its inner atoms. They are the bulk material's, and lack a thin layer's confinement, though a monolayer's are those of the lone sheet. A crystal's have r²SCAN's shift from spin–orbit coupling, which nothing else has, and a glass's lie in the tails of its bands. Against 10 measured activation energies of H₂'s reaction with dangling bonds and of the H's loss, with zero-point terms, HSE06 was 0.35 eV off on average (16% of their size). That missed our marks, but beat predicting no change between like cases. The others' mean misses were: HISS 0.36 eV (17%), r²SCAN 0.39 eV (18%). At the Si and Ge of a channel, its barriers counted from H₂ in the gas were on average 0.33 eV too low (21%), and its energies to free an H atom 0.48 eV too high (18%). Some of the measured barriers count from H₂ dissolved in the oxide, which could move that first error by 0.1 eV (6%) either way. Those are all in Si, SiGe, SiC or SiO₂, and no other material's, passivant's or step's energy was checked. r²SCAN's anharmonic X–H stretches were on average 2.6% from 12 measured ones, some of them on free surfaces. That failed our check, as it did no better between like cases than predicting no change. Against 10 measured levels of dangling bonds at Si and SiC under SiO₂, HSE06 was 0.58 eV off on average (28% of the gap). That failed our check, as it did no better between like cases than predicting no change. On Si its +1/0 levels were on average 0.31 eV too low (28%), and its 0/−1 levels 0.13 eV too high (12%). Against 46 measured levels of main-group defects in bulk crystals, placed in the middle of such stacks' channels, HSE06 gave a value for 43, and was 0.13 eV off on average (7% of the gap). That missed our marks, but beat predicting no change between like cases. Against 24 measured levels of transition metals placed likewise, HSE06 was 0.18 eV off on average (13% of the gap). That passed our check. Against 9 measured levels in insulators, which are less surely assigned, HSE06 gave a value for 7, and was 0.54 eV off on average (8% of the insulator's calculated gap), mostly too low. That missed our marks, but beat predicting no change between like cases. Against 36 measured valence offsets at insulators, HSE06 was 0.73 eV off on average (36% of their size), mostly too low. That missed our marks, but beat predicting no change between like cases. HSE06's isotropic hyperfine couplings were a median of 22% from 9 measured ones. That missed our marks, but beat predicting no change between like cases."}], "members": [{"member": "0%: a vacancy of O, with amorphous HfO₂", "note": "In HSE06 these two charges are never the lowest together. In HSE06's charge +5 the passivant has left the vacancy's neighbours, and bonds only to O50 and O116. The vacancy has itself moved or spread, so that charge's energies and levels include a rearrangement, which the bare defect's may lack. Bare: In HSE06's charge +2 every held start rebonded, so that the defect left the site at which it was made, or spread into the glass. A level to a charge that stayed includes that rearrangement, which needn't be undone when the carrier returns. Bare: In r²SCAN charge +1 lies 1.33 eV lower, by its relaxation alone, once the defect has moved to a site nearby, which isn't counted here. With the passivant: In HSE06's charge +4 every held start rebonded, so that the defect left the site at which it was made, or spread into the glass. A level to a charge that stayed includes that rearrangement, which needn't be undone when the carrier returns. With the passivant: In HSE06 these atoms have left their sites in the clean stack, by up to 3.3 Å: in charge +5, +3 and +2, Hf2 and O50; in charge −1, Al131. The energies and levels of such a charge include that rearrangement. With the passivant: In HSE06's charge −1 the stack has rebonded well beyond the defect, and an atom over 5 Å away has moved by over 1 Å. Its energy and levels include that rearrangement. ", "HSE06": 1.31, "HISS": 1.71, "TASK": 0.6, "r²SCAN": 0.57}, {"member": "100%: a vacancy of O, with amorphous ZrO₂", "note": "In HSE06 these two charges are never the lowest together. In HSE06's charge +4 and +2 the passivated vacancy has moved or spread, by the test that the bare one has. Such a charge's energies and levels include that rearrangement. Bare: In HSE06's charge +2 and +1 every held start rebonded, so that the defect left the site at which it was made, or spread into the glass. A level to a charge that stayed includes that rearrangement, which needn't be undone when the carrier returns. Bare: In r²SCAN charge 0 lies 0.98 eV lower, by its relaxation alone, once the defect has moved to a site nearby, which isn't counted here. Bare: In charge −2 the atoms ended in different forms in HSE06 and r²SCAN, so part of their difference is one of structure. With the passivant: In HSE06's charge +5 every held start rebonded, so that the defect left the site at which it was made, or spread into the glass. A level to a charge that stayed includes that rearrangement, which needn't be undone when the carrier returns. With the passivant: In HSE06 these atoms have left their sites in the clean stack, by up to 3.7 Å: in charge +4, N251, O50, O74 and O245; in charge +3, O74; in charge +2, N251 and O50. The energies and levels of such a charge include that rearrangement. With the passivant: In charge +5 and +4 the atoms ended in different forms in HSE06 and r²SCAN, so part of their difference is one of structure. With the passivant: In HSE06's charge +4 and −1 the stack has rebonded well beyond the defect, and an atom over 5 Å away has moved by over 1 Å. Its energy and levels include that rearrangement. With the passivant: In HSE06 the far atoms' potential fits the model of charge +5 and +4 poorly, so its correction is less sure.", "HSE06": 1.84, "HISS": 2.32, "TASK": 0.64, "r²SCAN": 0.81}], "agreement": {"margin": 0.05, "HISS against HSE06": {"on_each_member's_sign": {"agree": 2, "disagree": 0}, "on_each_pair's_order": {"agree": 1, "disagree": 0}, "mean_difference": 0.44, "mean_absolute_difference_as_percent_of_the_mean_size": 27.9, "mean_absolute_difference_in_changes_between_members_as_percent_of_their_mean_size": 15.1}, "TASK against HSE06": {"on_each_member's_sign": {"agree": 2, "disagree": 0}, "on_each_pair's_order": {"agree": 0, "disagree": 0, "too_close_to_tell": 1}, "mean_difference": -0.955, "mean_absolute_difference_as_percent_of_the_mean_size": 60.6, "mean_absolute_difference_in_changes_between_members_as_percent_of_their_mean_size": 92.5}, "r²SCAN against HSE06": {"on_each_member's_sign": {"agree": 2, "disagree": 0}, "on_each_pair's_order": {"agree": 1, "disagree": 0}, "mean_difference": -0.885, "mean_absolute_difference_as_percent_of_the_mean_size": 56.2, "mean_absolute_difference_in_changes_between_members_as_percent_of_their_mean_size": 54.7}}}, {"quantity": "the level +2/+1 with the passivant, in eV over the valence edge of the material that each member names", "methods_and_checks": [{"for": ["0%: a vacancy of O, with amorphous HfO₂"], "about": "Plane-wave PAW DFT, with waves that fade out about a cutoff of 510 eV and end at 561, the one k-point (¼, ¼, ¼) and 0.01 eV of Gaussian smearing. The meta-GGA r²SCAN and the screened hybrid HSE06 each relaxed all the atoms, at a fixed lattice. The learned potential PET-MAD proposed the forms. Each defect is in its lowest held charge, and a group such as OH is whole unless a note says otherwise. A layer's band edges are calculated apart, in the same functional on a k-mesh, and lined up by the potential at its inner atoms. They are the bulk material's, and lack a thin layer's confinement, though a monolayer's are those of the lone sheet. A crystal's have r²SCAN's shift from spin–orbit coupling, which nothing else has, and a glass's lie in the tails of its bands. Against 10 measured activation energies of H₂'s reaction with dangling bonds and of the H's loss, with zero-point terms, HSE06 was 0.35 eV off on average (16% of their size). That missed our marks, but beat predicting no change between like cases. The others' mean misses were: HISS 0.36 eV (17%), r²SCAN 0.39 eV (18%). At the Si and Ge of a channel, its barriers counted from H₂ in the gas were on average 0.33 eV too low (21%), and its energies to free an H atom 0.48 eV too high (18%). Some of the measured barriers count from H₂ dissolved in the oxide, which could move that first error by 0.1 eV (6%) either way. Those are all in Si, SiGe, SiC or SiO₂, and no other material's, passivant's or step's energy was checked. r²SCAN's anharmonic X–H stretches were on average 2.6% from 12 measured ones, some of them on free surfaces. That failed our check, as it did no better between like cases than predicting no change. Against 10 measured levels of dangling bonds at Si and SiC under SiO₂, HSE06 was 0.58 eV off on average (28% of the gap). That failed our check, as it did no better between like cases than predicting no change. On Si its +1/0 levels were on average 0.31 eV too low (28%), and its 0/−1 levels 0.13 eV too high (12%). Against 46 measured levels of main-group defects in bulk crystals, placed in the middle of such stacks' channels, HSE06 gave a value for 43, and was 0.13 eV off on average (7% of the gap). That missed our marks, but beat predicting no change between like cases. Against 24 measured levels of transition metals placed likewise, HSE06 was 0.18 eV off on average (13% of the gap). That passed our check. Against 9 measured levels in insulators, which are less surely assigned, HSE06 gave a value for 7, and was 0.54 eV off on average (8% of the insulator's calculated gap), mostly too low. That missed our marks, but beat predicting no change between like cases. Against 36 measured valence offsets at insulators, HSE06 was 0.73 eV off on average (36% of their size), mostly too low. That missed our marks, but beat predicting no change between like cases. HSE06's isotropic hyperfine couplings were a median of 22% from 9 measured ones. That missed our marks, but beat predicting no change between like cases. For amorphous HfO₂ on amorphous Al₂O₃, the HSE06 barrier for electrons from amorphous HfO₂ into amorphous Al₂O₃, as a mean over its interfaces, is 0.35 eV (126%) under the difference of their measured barriers on Si, and has the opposite sign, so which side's band edge is the higher is probably wrong here."}, {"for": ["100%: a vacancy of O, with amorphous ZrO₂"], "about": "Plane-wave PAW DFT, with waves that fade out about a cutoff of 510 eV and end at 561, the one k-point (¼, ¼, ¼) and 0.01 eV of Gaussian smearing. The meta-GGA r²SCAN and the screened hybrid HSE06 each relaxed all the atoms, at a fixed lattice. The learned potential PET-MAD proposed the forms. Each defect is in its lowest held charge, and a group such as OH is whole unless a note says otherwise. A layer's band edges are calculated apart, in the same functional on a k-mesh, and lined up by the potential at its inner atoms. They are the bulk material's, and lack a thin layer's confinement, though a monolayer's are those of the lone sheet. A crystal's have r²SCAN's shift from spin–orbit coupling, which nothing else has, and a glass's lie in the tails of its bands. Against 10 measured activation energies of H₂'s reaction with dangling bonds and of the H's loss, with zero-point terms, HSE06 was 0.35 eV off on average (16% of their size). That missed our marks, but beat predicting no change between like cases. The others' mean misses were: HISS 0.36 eV (17%), r²SCAN 0.39 eV (18%). At the Si and Ge of a channel, its barriers counted from H₂ in the gas were on average 0.33 eV too low (21%), and its energies to free an H atom 0.48 eV too high (18%). Some of the measured barriers count from H₂ dissolved in the oxide, which could move that first error by 0.1 eV (6%) either way. Those are all in Si, SiGe, SiC or SiO₂, and no other material's, passivant's or step's energy was checked. r²SCAN's anharmonic X–H stretches were on average 2.6% from 12 measured ones, some of them on free surfaces. That failed our check, as it did no better between like cases than predicting no change. Against 10 measured levels of dangling bonds at Si and SiC under SiO₂, HSE06 was 0.58 eV off on average (28% of the gap). That failed our check, as it did no better between like cases than predicting no change. On Si its +1/0 levels were on average 0.31 eV too low (28%), and its 0/−1 levels 0.13 eV too high (12%). Against 46 measured levels of main-group defects in bulk crystals, placed in the middle of such stacks' channels, HSE06 gave a value for 43, and was 0.13 eV off on average (7% of the gap). That missed our marks, but beat predicting no change between like cases. Against 24 measured levels of transition metals placed likewise, HSE06 was 0.18 eV off on average (13% of the gap). That passed our check. Against 9 measured levels in insulators, which are less surely assigned, HSE06 gave a value for 7, and was 0.54 eV off on average (8% of the insulator's calculated gap), mostly too low. That missed our marks, but beat predicting no change between like cases. Against 36 measured valence offsets at insulators, HSE06 was 0.73 eV off on average (36% of their size), mostly too low. That missed our marks, but beat predicting no change between like cases. HSE06's isotropic hyperfine couplings were a median of 22% from 9 measured ones. That missed our marks, but beat predicting no change between like cases."}], "members": [{"member": "0%: a vacancy of O, with amorphous HfO₂", "note": "In HSE06's charge +5 the passivant has left the vacancy's neighbours, and bonds only to O50 and O116. The vacancy has itself moved or spread, so that charge's energies and levels include a rearrangement, which the bare defect's may lack. Bare: In HSE06's charge +2 every held start rebonded, so that the defect left the site at which it was made, or spread into the glass. A level to a charge that stayed includes that rearrangement, which needn't be undone when the carrier returns. Bare: In r²SCAN charge +1 lies 1.33 eV lower, by its relaxation alone, once the defect has moved to a site nearby, which isn't counted here. With the passivant: In HSE06's charge +4 every held start rebonded, so that the defect left the site at which it was made, or spread into the glass. A level to a charge that stayed includes that rearrangement, which needn't be undone when the carrier returns. With the passivant: In HSE06 these atoms have left their sites in the clean stack, by up to 3.3 Å: in charge +5, +3 and +2, Hf2 and O50; in charge −1, Al131. The energies and levels of such a charge include that rearrangement. With the passivant: In HSE06's charge −1 the stack has rebonded well beyond the defect, and an atom over 5 Å away has moved by over 1 Å. Its energy and levels include that rearrangement. ", "HSE06": 2.26, "HISS": 2.9, "TASK": 0.91, "r²SCAN": 1.42}, {"member": "100%: a vacancy of O, with amorphous ZrO₂", "note": "In HSE06 these two charges are never the lowest together. In HSE06's charge +4 and +2 the passivated vacancy has moved or spread, by the test that the bare one has. Such a charge's energies and levels include that rearrangement. Bare: In HSE06's charge +2 and +1 every held start rebonded, so that the defect left the site at which it was made, or spread into the glass. A level to a charge that stayed includes that rearrangement, which needn't be undone when the carrier returns. Bare: In r²SCAN charge 0 lies 0.98 eV lower, by its relaxation alone, once the defect has moved to a site nearby, which isn't counted here. Bare: In charge −2 the atoms ended in different forms in HSE06 and r²SCAN, so part of their difference is one of structure. With the passivant: In HSE06's charge +5 every held start rebonded, so that the defect left the site at which it was made, or spread into the glass. A level to a charge that stayed includes that rearrangement, which needn't be undone when the carrier returns. With the passivant: In HSE06 these atoms have left their sites in the clean stack, by up to 3.7 Å: in charge +4, N251, O50, O74 and O245; in charge +3, O74; in charge +2, N251 and O50. The energies and levels of such a charge include that rearrangement. With the passivant: In charge +5 and +4 the atoms ended in different forms in HSE06 and r²SCAN, so part of their difference is one of structure. With the passivant: In HSE06's charge +4 and −1 the stack has rebonded well beyond the defect, and an atom over 5 Å away has moved by over 1 Å. Its energy and levels include that rearrangement. With the passivant: In HSE06 the far atoms' potential fits the model of charge +5 and +4 poorly, so its correction is less sure.", "HSE06": 1.56, "HISS": 2.08, "TASK": 1.16, "r²SCAN": 0.93}], "agreement": {"margin": 0.05, "HISS against HSE06": {"on_each_member's_sign": {"agree": 2, "disagree": 0}, "on_each_pair's_order": {"agree": 1, "disagree": 0}, "mean_difference": 0.58, "mean_absolute_difference_as_percent_of_the_mean_size": 30.4, "mean_absolute_difference_in_changes_between_members_as_percent_of_their_mean_size": 17.1}, "TASK against HSE06": {"on_each_member's_sign": {"agree": 2, "disagree": 0}, "on_each_pair's_order": {"agree": 0, "disagree": 1}, "mean_difference": -0.875, "mean_absolute_difference_as_percent_of_the_mean_size": 45.8, "mean_absolute_difference_in_changes_between_members_as_percent_of_their_mean_size": 135.7}, "r²SCAN against HSE06": {"on_each_member's_sign": {"agree": 2, "disagree": 0}, "on_each_pair's_order": {"agree": 1, "disagree": 0}, "mean_difference": -0.735, "mean_absolute_difference_as_percent_of_the_mean_size": 38.5, "mean_absolute_difference_in_changes_between_members_as_percent_of_their_mean_size": 30.0}}}, {"quantity": "the level +1/0 with the passivant, in eV over the valence edge of the material that each member names", "methods_and_checks": [{"for": ["0%: a vacancy of O, with amorphous HfO₂"], "about": "Plane-wave PAW DFT, with waves that fade out about a cutoff of 510 eV and end at 561, the one k-point (¼, ¼, ¼) and 0.01 eV of Gaussian smearing. The meta-GGA r²SCAN and the screened hybrid HSE06 each relaxed all the atoms, at a fixed lattice. The learned potential PET-MAD proposed the forms. Each defect is in its lowest held charge, and a group such as OH is whole unless a note says otherwise. A layer's band edges are calculated apart, in the same functional on a k-mesh, and lined up by the potential at its inner atoms. They are the bulk material's, and lack a thin layer's confinement, though a monolayer's are those of the lone sheet. A crystal's have r²SCAN's shift from spin–orbit coupling, which nothing else has, and a glass's lie in the tails of its bands. Against 10 measured activation energies of H₂'s reaction with dangling bonds and of the H's loss, with zero-point terms, HSE06 was 0.35 eV off on average (16% of their size). That missed our marks, but beat predicting no change between like cases. The others' mean misses were: HISS 0.36 eV (17%), r²SCAN 0.39 eV (18%). At the Si and Ge of a channel, its barriers counted from H₂ in the gas were on average 0.33 eV too low (21%), and its energies to free an H atom 0.48 eV too high (18%). Some of the measured barriers count from H₂ dissolved in the oxide, which could move that first error by 0.1 eV (6%) either way. Those are all in Si, SiGe, SiC or SiO₂, and no other material's, passivant's or step's energy was checked. r²SCAN's anharmonic X–H stretches were on average 2.6% from 12 measured ones, some of them on free surfaces. That failed our check, as it did no better between like cases than predicting no change. Against 10 measured levels of dangling bonds at Si and SiC under SiO₂, HSE06 was 0.58 eV off on average (28% of the gap). That failed our check, as it did no better between like cases than predicting no change. On Si its +1/0 levels were on average 0.31 eV too low (28%), and its 0/−1 levels 0.13 eV too high (12%). Against 46 measured levels of main-group defects in bulk crystals, placed in the middle of such stacks' channels, HSE06 gave a value for 43, and was 0.13 eV off on average (7% of the gap). That missed our marks, but beat predicting no change between like cases. Against 24 measured levels of transition metals placed likewise, HSE06 was 0.18 eV off on average (13% of the gap). That passed our check. Against 9 measured levels in insulators, which are less surely assigned, HSE06 gave a value for 7, and was 0.54 eV off on average (8% of the insulator's calculated gap), mostly too low. That missed our marks, but beat predicting no change between like cases. Against 36 measured valence offsets at insulators, HSE06 was 0.73 eV off on average (36% of their size), mostly too low. That missed our marks, but beat predicting no change between like cases. HSE06's isotropic hyperfine couplings were a median of 22% from 9 measured ones. That missed our marks, but beat predicting no change between like cases. For amorphous HfO₂ on amorphous Al₂O₃, the HSE06 barrier for electrons from amorphous HfO₂ into amorphous Al₂O₃, as a mean over its interfaces, is 0.35 eV (126%) under the difference of their measured barriers on Si, and has the opposite sign, so which side's band edge is the higher is probably wrong here."}, {"for": ["100%: a vacancy of O, with amorphous ZrO₂"], "about": "Plane-wave PAW DFT, with waves that fade out about a cutoff of 510 eV and end at 561, the one k-point (¼, ¼, ¼) and 0.01 eV of Gaussian smearing. The meta-GGA r²SCAN and the screened hybrid HSE06 each relaxed all the atoms, at a fixed lattice. The learned potential PET-MAD proposed the forms. Each defect is in its lowest held charge, and a group such as OH is whole unless a note says otherwise. A layer's band edges are calculated apart, in the same functional on a k-mesh, and lined up by the potential at its inner atoms. They are the bulk material's, and lack a thin layer's confinement, though a monolayer's are those of the lone sheet. A crystal's have r²SCAN's shift from spin–orbit coupling, which nothing else has, and a glass's lie in the tails of its bands. Against 10 measured activation energies of H₂'s reaction with dangling bonds and of the H's loss, with zero-point terms, HSE06 was 0.35 eV off on average (16% of their size). That missed our marks, but beat predicting no change between like cases. The others' mean misses were: HISS 0.36 eV (17%), r²SCAN 0.39 eV (18%). At the Si and Ge of a channel, its barriers counted from H₂ in the gas were on average 0.33 eV too low (21%), and its energies to free an H atom 0.48 eV too high (18%). Some of the measured barriers count from H₂ dissolved in the oxide, which could move that first error by 0.1 eV (6%) either way. Those are all in Si, SiGe, SiC or SiO₂, and no other material's, passivant's or step's energy was checked. r²SCAN's anharmonic X–H stretches were on average 2.6% from 12 measured ones, some of them on free surfaces. That failed our check, as it did no better between like cases than predicting no change. Against 10 measured levels of dangling bonds at Si and SiC under SiO₂, HSE06 was 0.58 eV off on average (28% of the gap). That failed our check, as it did no better between like cases than predicting no change. On Si its +1/0 levels were on average 0.31 eV too low (28%), and its 0/−1 levels 0.13 eV too high (12%). Against 46 measured levels of main-group defects in bulk crystals, placed in the middle of such stacks' channels, HSE06 gave a value for 43, and was 0.13 eV off on average (7% of the gap). That missed our marks, but beat predicting no change between like cases. Against 24 measured levels of transition metals placed likewise, HSE06 was 0.18 eV off on average (13% of the gap). That passed our check. Against 9 measured levels in insulators, which are less surely assigned, HSE06 gave a value for 7, and was 0.54 eV off on average (8% of the insulator's calculated gap), mostly too low. That missed our marks, but beat predicting no change between like cases. Against 36 measured valence offsets at insulators, HSE06 was 0.73 eV off on average (36% of their size), mostly too low. That missed our marks, but beat predicting no change between like cases. HSE06's isotropic hyperfine couplings were a median of 22% from 9 measured ones. That missed our marks, but beat predicting no change between like cases."}], "members": [{"member": "0%: a vacancy of O, with amorphous HfO₂", "note": "In HSE06 these two charges are never the lowest together. In HSE06's charge +5 the passivant has left the vacancy's neighbours, and bonds only to O50 and O116. The vacancy has itself moved or spread, so that charge's energies and levels include a rearrangement, which the bare defect's may lack. Bare: In HSE06's charge +2 every held start rebonded, so that the defect left the site at which it was made, or spread into the glass. A level to a charge that stayed includes that rearrangement, which needn't be undone when the carrier returns. Bare: In r²SCAN charge +1 lies 1.33 eV lower, by its relaxation alone, once the defect has moved to a site nearby, which isn't counted here. With the passivant: In HSE06's charge +4 every held start rebonded, so that the defect left the site at which it was made, or spread into the glass. A level to a charge that stayed includes that rearrangement, which needn't be undone when the carrier returns. With the passivant: In HSE06 these atoms have left their sites in the clean stack, by up to 3.3 Å: in charge +5, +3 and +2, Hf2 and O50; in charge −1, Al131. The energies and levels of such a charge include that rearrangement. With the passivant: In HSE06's charge −1 the stack has rebonded well beyond the defect, and an atom over 5 Å away has moved by over 1 Å. Its energy and levels include that rearrangement. ", "HSE06": 2.68, "HISS": 3.13, "TASK": 1.87, "r²SCAN": 1.71}, {"member": "100%: a vacancy of O, with amorphous ZrO₂", "note": "In HSE06 these two charges are never the lowest together. In HSE06's charge +4 and +2 the passivated vacancy has moved or spread, by the test that the bare one has. Such a charge's energies and levels include that rearrangement. Bare: In HSE06's charge +2 and +1 every held start rebonded, so that the defect left the site at which it was made, or spread into the glass. A level to a charge that stayed includes that rearrangement, which needn't be undone when the carrier returns. Bare: In r²SCAN charge 0 lies 0.98 eV lower, by its relaxation alone, once the defect has moved to a site nearby, which isn't counted here. Bare: In charge −2 the atoms ended in different forms in HSE06 and r²SCAN, so part of their difference is one of structure. With the passivant: In HSE06's charge +5 every held start rebonded, so that the defect left the site at which it was made, or spread into the glass. A level to a charge that stayed includes that rearrangement, which needn't be undone when the carrier returns. With the passivant: In HSE06 these atoms have left their sites in the clean stack, by up to 3.7 Å: in charge +4, N251, O50, O74 and O245; in charge +3, O74; in charge +2, N251 and O50. The energies and levels of such a charge include that rearrangement. With the passivant: In charge +5 and +4 the atoms ended in different forms in HSE06 and r²SCAN, so part of their difference is one of structure. With the passivant: In HSE06's charge +4 and −1 the stack has rebonded well beyond the defect, and an atom over 5 Å away has moved by over 1 Å. Its energy and levels include that rearrangement. With the passivant: In HSE06 the far atoms' potential fits the model of charge +5 and +4 poorly, so its correction is less sure.", "HSE06": 2.9, "HISS": 3.35, "TASK": 1.94, "r²SCAN": 1.93}], "agreement": {"margin": 0.05, "HISS against HSE06": {"on_each_member's_sign": {"agree": 2, "disagree": 0}, "on_each_pair's_order": {"agree": 1, "disagree": 0}, "mean_difference": 0.45, "mean_absolute_difference_as_percent_of_the_mean_size": 16.1, "mean_absolute_difference_in_changes_between_members_as_percent_of_their_mean_size": 0.0}, "TASK against HSE06": {"on_each_member's_sign": {"agree": 2, "disagree": 0}, "on_each_pair's_order": {"agree": 1, "disagree": 0}, "mean_difference": -0.885, "mean_absolute_difference_as_percent_of_the_mean_size": 31.7, "mean_absolute_difference_in_changes_between_members_as_percent_of_their_mean_size": 68.2}, "r²SCAN against HSE06": {"on_each_member's_sign": {"agree": 2, "disagree": 0}, "on_each_pair's_order": {"agree": 1, "disagree": 0}, "mean_difference": -0.97, "mean_absolute_difference_as_percent_of_the_mean_size": 34.8, "mean_absolute_difference_in_changes_between_members_as_percent_of_their_mean_size": 0.0}}}, {"quantity": "the level +1/−1 with the passivant, in eV over the valence edge of the material that each member names", "methods_and_checks": [{"for": ["0%: a vacancy of O, with amorphous HfO₂"], "about": "Plane-wave PAW DFT, with waves that fade out about a cutoff of 510 eV and end at 561, the one k-point (¼, ¼, ¼) and 0.01 eV of Gaussian smearing. The meta-GGA r²SCAN and the screened hybrid HSE06 each relaxed all the atoms, at a fixed lattice. The learned potential PET-MAD proposed the forms. Each defect is in its lowest held charge, and a group such as OH is whole unless a note says otherwise. A layer's band edges are calculated apart, in the same functional on a k-mesh, and lined up by the potential at its inner atoms. They are the bulk material's, and lack a thin layer's confinement, though a monolayer's are those of the lone sheet. A crystal's have r²SCAN's shift from spin–orbit coupling, which nothing else has, and a glass's lie in the tails of its bands. Against 10 measured activation energies of H₂'s reaction with dangling bonds and of the H's loss, with zero-point terms, HSE06 was 0.35 eV off on average (16% of their size). That missed our marks, but beat predicting no change between like cases. The others' mean misses were: HISS 0.36 eV (17%), r²SCAN 0.39 eV (18%). At the Si and Ge of a channel, its barriers counted from H₂ in the gas were on average 0.33 eV too low (21%), and its energies to free an H atom 0.48 eV too high (18%). Some of the measured barriers count from H₂ dissolved in the oxide, which could move that first error by 0.1 eV (6%) either way. Those are all in Si, SiGe, SiC or SiO₂, and no other material's, passivant's or step's energy was checked. r²SCAN's anharmonic X–H stretches were on average 2.6% from 12 measured ones, some of them on free surfaces. That failed our check, as it did no better between like cases than predicting no change. Against 10 measured levels of dangling bonds at Si and SiC under SiO₂, HSE06 was 0.58 eV off on average (28% of the gap). That failed our check, as it did no better between like cases than predicting no change. On Si its +1/0 levels were on average 0.31 eV too low (28%), and its 0/−1 levels 0.13 eV too high (12%). Against 46 measured levels of main-group defects in bulk crystals, placed in the middle of such stacks' channels, HSE06 gave a value for 43, and was 0.13 eV off on average (7% of the gap). That missed our marks, but beat predicting no change between like cases. Against 24 measured levels of transition metals placed likewise, HSE06 was 0.18 eV off on average (13% of the gap). That passed our check. Against 9 measured levels in insulators, which are less surely assigned, HSE06 gave a value for 7, and was 0.54 eV off on average (8% of the insulator's calculated gap), mostly too low. That missed our marks, but beat predicting no change between like cases. Against 36 measured valence offsets at insulators, HSE06 was 0.73 eV off on average (36% of their size), mostly too low. That missed our marks, but beat predicting no change between like cases. HSE06's isotropic hyperfine couplings were a median of 22% from 9 measured ones. That missed our marks, but beat predicting no change between like cases. For amorphous HfO₂ on amorphous Al₂O₃, the HSE06 barrier for electrons from amorphous HfO₂ into amorphous Al₂O₃, as a mean over its interfaces, is 0.35 eV (126%) under the difference of their measured barriers on Si, and has the opposite sign, so which side's band edge is the higher is probably wrong here."}, {"for": ["100%: a vacancy of O, with amorphous ZrO₂"], "about": "Plane-wave PAW DFT, with waves that fade out about a cutoff of 510 eV and end at 561, the one k-point (¼, ¼, ¼) and 0.01 eV of Gaussian smearing. The meta-GGA r²SCAN and the screened hybrid HSE06 each relaxed all the atoms, at a fixed lattice. The learned potential PET-MAD proposed the forms. Each defect is in its lowest held charge, and a group such as OH is whole unless a note says otherwise. A layer's band edges are calculated apart, in the same functional on a k-mesh, and lined up by the potential at its inner atoms. They are the bulk material's, and lack a thin layer's confinement, though a monolayer's are those of the lone sheet. A crystal's have r²SCAN's shift from spin–orbit coupling, which nothing else has, and a glass's lie in the tails of its bands. Against 10 measured activation energies of H₂'s reaction with dangling bonds and of the H's loss, with zero-point terms, HSE06 was 0.35 eV off on average (16% of their size). That missed our marks, but beat predicting no change between like cases. The others' mean misses were: HISS 0.36 eV (17%), r²SCAN 0.39 eV (18%). At the Si and Ge of a channel, its barriers counted from H₂ in the gas were on average 0.33 eV too low (21%), and its energies to free an H atom 0.48 eV too high (18%). Some of the measured barriers count from H₂ dissolved in the oxide, which could move that first error by 0.1 eV (6%) either way. Those are all in Si, SiGe, SiC or SiO₂, and no other material's, passivant's or step's energy was checked. r²SCAN's anharmonic X–H stretches were on average 2.6% from 12 measured ones, some of them on free surfaces. That failed our check, as it did no better between like cases than predicting no change. Against 10 measured levels of dangling bonds at Si and SiC under SiO₂, HSE06 was 0.58 eV off on average (28% of the gap). That failed our check, as it did no better between like cases than predicting no change. On Si its +1/0 levels were on average 0.31 eV too low (28%), and its 0/−1 levels 0.13 eV too high (12%). Against 46 measured levels of main-group defects in bulk crystals, placed in the middle of such stacks' channels, HSE06 gave a value for 43, and was 0.13 eV off on average (7% of the gap). That missed our marks, but beat predicting no change between like cases. Against 24 measured levels of transition metals placed likewise, HSE06 was 0.18 eV off on average (13% of the gap). That passed our check. Against 9 measured levels in insulators, which are less surely assigned, HSE06 gave a value for 7, and was 0.54 eV off on average (8% of the insulator's calculated gap), mostly too low. That missed our marks, but beat predicting no change between like cases. Against 36 measured valence offsets at insulators, HSE06 was 0.73 eV off on average (36% of their size), mostly too low. That missed our marks, but beat predicting no change between like cases. HSE06's isotropic hyperfine couplings were a median of 22% from 9 measured ones. That missed our marks, but beat predicting no change between like cases."}], "members": [{"member": "0%: a vacancy of O, with amorphous HfO₂", "note": "In HSE06's charge +5 the passivant has left the vacancy's neighbours, and bonds only to O50 and O116. The vacancy has itself moved or spread, so that charge's energies and levels include a rearrangement, which the bare defect's may lack. Bare: In HSE06's charge +2 every held start rebonded, so that the defect left the site at which it was made, or spread into the glass. A level to a charge that stayed includes that rearrangement, which needn't be undone when the carrier returns. Bare: In r²SCAN charge +1 lies 1.33 eV lower, by its relaxation alone, once the defect has moved to a site nearby, which isn't counted here. With the passivant: In HSE06's charge +4 every held start rebonded, so that the defect left the site at which it was made, or spread into the glass. A level to a charge that stayed includes that rearrangement, which needn't be undone when the carrier returns. With the passivant: In HSE06 these atoms have left their sites in the clean stack, by up to 3.3 Å: in charge +5, +3 and +2, Hf2 and O50; in charge −1, Al131. The energies and levels of such a charge include that rearrangement. With the passivant: In HSE06's charge −1 the stack has rebonded well beyond the defect, and an atom over 5 Å away has moved by over 1 Å. Its energy and levels include that rearrangement. ", "HSE06": 2.4, "HISS": 3.02, "TASK": 1.49, "r²SCAN": 1.57}, {"member": "100%: a vacancy of O, with amorphous ZrO₂", "note": "In HSE06's charge +4 and +2 the passivated vacancy has moved or spread, by the test that the bare one has. Such a charge's energies and levels include that rearrangement. Bare: In HSE06's charge +2 and +1 every held start rebonded, so that the defect left the site at which it was made, or spread into the glass. A level to a charge that stayed includes that rearrangement, which needn't be undone when the carrier returns. Bare: In r²SCAN charge 0 lies 0.98 eV lower, by its relaxation alone, once the defect has moved to a site nearby, which isn't counted here. Bare: In charge −2 the atoms ended in different forms in HSE06 and r²SCAN, so part of their difference is one of structure. With the passivant: In HSE06's charge +5 every held start rebonded, so that the defect left the site at which it was made, or spread into the glass. A level to a charge that stayed includes that rearrangement, which needn't be undone when the carrier returns. With the passivant: In HSE06 these atoms have left their sites in the clean stack, by up to 3.7 Å: in charge +4, N251, O50, O74 and O245; in charge +3, O74; in charge +2, N251 and O50. The energies and levels of such a charge include that rearrangement. With the passivant: In charge +5 and +4 the atoms ended in different forms in HSE06 and r²SCAN, so part of their difference is one of structure. With the passivant: In HSE06's charge +4 and −1 the stack has rebonded well beyond the defect, and an atom over 5 Å away has moved by over 1 Å. Its energy and levels include that rearrangement. With the passivant: In HSE06 the far atoms' potential fits the model of charge +5 and +4 poorly, so its correction is less sure.", "HSE06": 2.49, "HISS": 3.13, "TASK": 1.45, "r²SCAN": 1.65}], "agreement": {"margin": 0.05, "HISS against HSE06": {"on_each_member's_sign": {"agree": 2, "disagree": 0}, "on_each_pair's_order": {"agree": 1, "disagree": 0}, "mean_difference": 0.63, "mean_absolute_difference_as_percent_of_the_mean_size": 25.8, "mean_absolute_difference_in_changes_between_members_as_percent_of_their_mean_size": 22.2}, "TASK against HSE06": {"on_each_member's_sign": {"agree": 2, "disagree": 0}, "on_each_pair's_order": {"agree": 0, "disagree": 0, "too_close_to_tell": 1}, "mean_difference": -0.975, "mean_absolute_difference_as_percent_of_the_mean_size": 39.9, "mean_absolute_difference_in_changes_between_members_as_percent_of_their_mean_size": 144.4}, "r²SCAN against HSE06": {"on_each_member's_sign": {"agree": 2, "disagree": 0}, "on_each_pair's_order": {"agree": 1, "disagree": 0}, "mean_difference": -0.835, "mean_absolute_difference_as_percent_of_the_mean_size": 34.2, "mean_absolute_difference_in_changes_between_members_as_percent_of_their_mean_size": 11.1}}}, {"quantity": "the level 0/−1 with the passivant, in eV over the valence edge of the material that each member names", "methods_and_checks": [{"for": ["0%: a vacancy of O, with amorphous HfO₂"], "about": "Plane-wave PAW DFT, with waves that fade out about a cutoff of 510 eV and end at 561, the one k-point (¼, ¼, ¼) and 0.01 eV of Gaussian smearing. The meta-GGA r²SCAN and the screened hybrid HSE06 each relaxed all the atoms, at a fixed lattice. The learned potential PET-MAD proposed the forms. Each defect is in its lowest held charge, and a group such as OH is whole unless a note says otherwise. A layer's band edges are calculated apart, in the same functional on a k-mesh, and lined up by the potential at its inner atoms. They are the bulk material's, and lack a thin layer's confinement, though a monolayer's are those of the lone sheet. A crystal's have r²SCAN's shift from spin–orbit coupling, which nothing else has, and a glass's lie in the tails of its bands. Against 10 measured activation energies of H₂'s reaction with dangling bonds and of the H's loss, with zero-point terms, HSE06 was 0.35 eV off on average (16% of their size). That missed our marks, but beat predicting no change between like cases. The others' mean misses were: HISS 0.36 eV (17%), r²SCAN 0.39 eV (18%). At the Si and Ge of a channel, its barriers counted from H₂ in the gas were on average 0.33 eV too low (21%), and its energies to free an H atom 0.48 eV too high (18%). Some of the measured barriers count from H₂ dissolved in the oxide, which could move that first error by 0.1 eV (6%) either way. Those are all in Si, SiGe, SiC or SiO₂, and no other material's, passivant's or step's energy was checked. r²SCAN's anharmonic X–H stretches were on average 2.6% from 12 measured ones, some of them on free surfaces. That failed our check, as it did no better between like cases than predicting no change. Against 10 measured levels of dangling bonds at Si and SiC under SiO₂, HSE06 was 0.58 eV off on average (28% of the gap). That failed our check, as it did no better between like cases than predicting no change. On Si its +1/0 levels were on average 0.31 eV too low (28%), and its 0/−1 levels 0.13 eV too high (12%). Against 46 measured levels of main-group defects in bulk crystals, placed in the middle of such stacks' channels, HSE06 gave a value for 43, and was 0.13 eV off on average (7% of the gap). That missed our marks, but beat predicting no change between like cases. Against 24 measured levels of transition metals placed likewise, HSE06 was 0.18 eV off on average (13% of the gap). That passed our check. Against 9 measured levels in insulators, which are less surely assigned, HSE06 gave a value for 7, and was 0.54 eV off on average (8% of the insulator's calculated gap), mostly too low. That missed our marks, but beat predicting no change between like cases. Against 36 measured valence offsets at insulators, HSE06 was 0.73 eV off on average (36% of their size), mostly too low. That missed our marks, but beat predicting no change between like cases. HSE06's isotropic hyperfine couplings were a median of 22% from 9 measured ones. That missed our marks, but beat predicting no change between like cases. For amorphous HfO₂ on amorphous Al₂O₃, the HSE06 barrier for electrons from amorphous HfO₂ into amorphous Al₂O₃, as a mean over its interfaces, is 0.35 eV (126%) under the difference of their measured barriers on Si, and has the opposite sign, so which side's band edge is the higher is probably wrong here."}, {"for": ["100%: a vacancy of O, with amorphous ZrO₂"], "about": "Plane-wave PAW DFT, with waves that fade out about a cutoff of 510 eV and end at 561, the one k-point (¼, ¼, ¼) and 0.01 eV of Gaussian smearing. The meta-GGA r²SCAN and the screened hybrid HSE06 each relaxed all the atoms, at a fixed lattice. The learned potential PET-MAD proposed the forms. Each defect is in its lowest held charge, and a group such as OH is whole unless a note says otherwise. A layer's band edges are calculated apart, in the same functional on a k-mesh, and lined up by the potential at its inner atoms. They are the bulk material's, and lack a thin layer's confinement, though a monolayer's are those of the lone sheet. A crystal's have r²SCAN's shift from spin–orbit coupling, which nothing else has, and a glass's lie in the tails of its bands. Against 10 measured activation energies of H₂'s reaction with dangling bonds and of the H's loss, with zero-point terms, HSE06 was 0.35 eV off on average (16% of their size). That missed our marks, but beat predicting no change between like cases. The others' mean misses were: HISS 0.36 eV (17%), r²SCAN 0.39 eV (18%). At the Si and Ge of a channel, its barriers counted from H₂ in the gas were on average 0.33 eV too low (21%), and its energies to free an H atom 0.48 eV too high (18%). Some of the measured barriers count from H₂ dissolved in the oxide, which could move that first error by 0.1 eV (6%) either way. Those are all in Si, SiGe, SiC or SiO₂, and no other material's, passivant's or step's energy was checked. r²SCAN's anharmonic X–H stretches were on average 2.6% from 12 measured ones, some of them on free surfaces. That failed our check, as it did no better between like cases than predicting no change. Against 10 measured levels of dangling bonds at Si and SiC under SiO₂, HSE06 was 0.58 eV off on average (28% of the gap). That failed our check, as it did no better between like cases than predicting no change. On Si its +1/0 levels were on average 0.31 eV too low (28%), and its 0/−1 levels 0.13 eV too high (12%). Against 46 measured levels of main-group defects in bulk crystals, placed in the middle of such stacks' channels, HSE06 gave a value for 43, and was 0.13 eV off on average (7% of the gap). That missed our marks, but beat predicting no change between like cases. Against 24 measured levels of transition metals placed likewise, HSE06 was 0.18 eV off on average (13% of the gap). That passed our check. Against 9 measured levels in insulators, which are less surely assigned, HSE06 gave a value for 7, and was 0.54 eV off on average (8% of the insulator's calculated gap), mostly too low. That missed our marks, but beat predicting no change between like cases. Against 36 measured valence offsets at insulators, HSE06 was 0.73 eV off on average (36% of their size), mostly too low. That missed our marks, but beat predicting no change between like cases. HSE06's isotropic hyperfine couplings were a median of 22% from 9 measured ones. That missed our marks, but beat predicting no change between like cases."}], "members": [{"member": "0%: a vacancy of O, with amorphous HfO₂", "note": "In HSE06 these two charges are never the lowest together. In HSE06's charge +5 the passivant has left the vacancy's neighbours, and bonds only to O50 and O116. The vacancy has itself moved or spread, so that charge's energies and levels include a rearrangement, which the bare defect's may lack. Bare: In HSE06's charge +2 every held start rebonded, so that the defect left the site at which it was made, or spread into the glass. A level to a charge that stayed includes that rearrangement, which needn't be undone when the carrier returns. Bare: In r²SCAN charge +1 lies 1.33 eV lower, by its relaxation alone, once the defect has moved to a site nearby, which isn't counted here. With the passivant: In HSE06's charge +4 every held start rebonded, so that the defect left the site at which it was made, or spread into the glass. A level to a charge that stayed includes that rearrangement, which needn't be undone when the carrier returns. With the passivant: In HSE06 these atoms have left their sites in the clean stack, by up to 3.3 Å: in charge +5, +3 and +2, Hf2 and O50; in charge −1, Al131. The energies and levels of such a charge include that rearrangement. With the passivant: In HSE06's charge −1 the stack has rebonded well beyond the defect, and an atom over 5 Å away has moved by over 1 Å. Its energy and levels include that rearrangement. ", "HSE06": 2.13, "HISS": 2.91, "TASK": 1.12, "r²SCAN": 1.43}, {"member": "100%: a vacancy of O, with amorphous ZrO₂", "note": "In HSE06 these two charges are never the lowest together. In HSE06's charge +4 and +2 the passivated vacancy has moved or spread, by the test that the bare one has. Such a charge's energies and levels include that rearrangement. Bare: In HSE06's charge +2 and +1 every held start rebonded, so that the defect left the site at which it was made, or spread into the glass. A level to a charge that stayed includes that rearrangement, which needn't be undone when the carrier returns. Bare: In r²SCAN charge 0 lies 0.98 eV lower, by its relaxation alone, once the defect has moved to a site nearby, which isn't counted here. Bare: In charge −2 the atoms ended in different forms in HSE06 and r²SCAN, so part of their difference is one of structure. With the passivant: In HSE06's charge +5 every held start rebonded, so that the defect left the site at which it was made, or spread into the glass. A level to a charge that stayed includes that rearrangement, which needn't be undone when the carrier returns. With the passivant: In HSE06 these atoms have left their sites in the clean stack, by up to 3.7 Å: in charge +4, N251, O50, O74 and O245; in charge +3, O74; in charge +2, N251 and O50. The energies and levels of such a charge include that rearrangement. With the passivant: In charge +5 and +4 the atoms ended in different forms in HSE06 and r²SCAN, so part of their difference is one of structure. With the passivant: In HSE06's charge +4 and −1 the stack has rebonded well beyond the defect, and an atom over 5 Å away has moved by over 1 Å. Its energy and levels include that rearrangement. With the passivant: In HSE06 the far atoms' potential fits the model of charge +5 and +4 poorly, so its correction is less sure.", "HSE06": 2.08, "HISS": 2.91, "TASK": 0.97, "r²SCAN": 1.38}], "agreement": {"margin": 0.05, "HISS against HSE06": {"on_each_member's_sign": {"agree": 2, "disagree": 0}, "on_each_pair's_order": {"agree": 0, "disagree": 0, "too_close_to_tell": 1}, "mean_difference": 0.805, "mean_absolute_difference_as_percent_of_the_mean_size": 38.2, "mean_absolute_difference_in_changes_between_members_as_percent_of_their_mean_size": null}, "TASK against HSE06": {"on_each_member's_sign": {"agree": 2, "disagree": 0}, "on_each_pair's_order": {"agree": 0, "disagree": 0, "too_close_to_tell": 1}, "mean_difference": -1.06, "mean_absolute_difference_as_percent_of_the_mean_size": 50.4, "mean_absolute_difference_in_changes_between_members_as_percent_of_their_mean_size": null}, "r²SCAN against HSE06": {"on_each_member's_sign": {"agree": 2, "disagree": 0}, "on_each_pair's_order": {"agree": 0, "disagree": 0, "too_close_to_tell": 1}, "mean_difference": -0.7, "mean_absolute_difference_as_percent_of_the_mean_size": 33.3, "mean_absolute_difference_in_changes_between_members_as_percent_of_their_mean_size": null}}}]}